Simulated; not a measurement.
{"formula": "La2CuPtO6", "space_group": "C2/m", "property": "magnetic ground state among collinear orders", "method": {"name": "r²SCAN+U (U = 3 eV on Cu)", "program": "dft", "known_error": "It can choose the wrong order, or give one to a crystal that really has none, and on three antiferromagnets of divalent Cu in our tests, r²SCAN with a U made the strongest coupling 1.3 to 1.9 times the measured one. Its competing phases and elements may have used any of our builds. Put on one zero, their energies agreed within 0.13 meV per atom in nine of ten, but about one magnetic run in fifty ended in another state."}, "notes": ["The moments are spins alone, and a site's is that within a sphere whose radius is about 0.4 of its atom's shortest bond.", "A label such as O2 counts that element's sites, in the structure's order.", "The values with spin–orbit coupling rest on a further run, with no atom moved and the spins started along c. All the others leave it out.", "In our tests on ten oxides and oxychlorides of divalent Cu, the gap in r²SCAN with a U missed measured ones by 0.4 eV on average, and was from 1.0 too narrow to 0.4 too wide.", "Where Cu is beyond divalent, the gap and the moments can be false: r²SCAN with a U gave both to LaCuO₃, whose films are paramagnetic metals (Wang et al., arXiv:2504.07369, 2025)."], "caution": "Some of these results are doubtful; see the notes after them.", "values": {"magnetic_order": "antiferromagnetic", "kind_of_order_is_decided_in_this_method": true, "net_moment_μB_per_formula_unit": 0.0, "site_moments_μB": {"Cu": [0.68, -0.68], "O2": [0.04, -0.04]}, "with_spin_orbit": {"sizes_of_spin_moments_μB": {"Cu": 0.68}}, "without_it_on_the_same_k_points": {"sizes_of_spin_moments_μB": {"Cu": 0.68}}, "list_of_orders": [{"order": "spins opposed in all of the Cu–Cu pairs at 5.42 Å, all at 5.54 Å and half at 5.68 Å", "energy_meV_per_magnetic_atom": -2.4}, {"order": "the ground state's order (spins opposed in none of the Cu–Cu pairs at 5.42 Å, all at 5.54 Å and all at 5.68 Å)", "energy_meV_per_magnetic_atom": -2.0}, {"order": "spins opposed in none of the Cu–Cu pairs at 5.42 Å, all at 5.54 Å and half at 5.68 Å", "energy_meV_per_magnetic_atom": -1.8}, {"order": "spins opposed in none of the Cu–Cu pairs at 5.42 Å, all at 5.54 Å and none at 5.68 Å", "energy_meV_per_magnetic_atom": -1.8}, {"order": "parallel spins", "energy_meV_per_magnetic_atom": 0}]}, "structure": {"cell": {"a": 9.981, "b": 5.413, "c": 5.542, "beta": 122.47}, "sites": [["La", "4i", 0.2521, 0, 0.7653], ["Cu", "2a", 0, 0, 0], ["Pt", "2d", 0, 0.5, 0.5], ["O", "4i", 0.2649, 0, 0.3529], ["O", "8j", 0.0583, 0.2496, 0.8121]], "relaxed_in": "r²SCAN+U (U = 3 eV on Cu)", "starting_structure": "a calculated one from the Alexandria database"}, "ground_state": {"method": "r²SCAN+U", "program": "dft", "energy_above_hull_meV_per_atom": 10}, "notes_on_the_results": {"notes": ["By their coarse meshes of k-points, the list's energies can be several meV off.", "The crystal lies 10 meV per atom above another structure of this formula, one built by analogy with a form of La₂CuSnO₆, in space group P2_1/m.", "Spins are parallel out to 5.41 Å, and opposed in all of the Cu–Cu pairs at 5.54 Å and in all at 5.68 Å.", "This is the lowest state found from eight collinear starts. The list's distances and energies, per Cu, are from rougher runs with fewer k-points, on the structure relaxed from parallel spins. With the two compared states relaxed and with the full k-points, this state lies 2.2 meV per Cu below parallel spins. The order that is lowest in the list has no final run to set against this one, so the pattern of the opposed spins is in doubt. The list leaves out further states, from +0.3 up.", "The electrons with a U may settle in several states, and this is the lowest that a search found in this cell."]}}